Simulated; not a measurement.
{"formula": "Ba3In2WO9", "space_group": "Immm", "property": "dielectric response", "method": {"name": "r²SCAN perturbation theory, at 0 K", "program": "dft", "known_error": "In our tests against measurements, in r²SCAN, electronic permittivities under 5, in transition metals' compounds, were typically 10% off (4 crystals), and static ones from 20 to 40 were 16% off (20, mostly measured at room temperature)."}, "notes": ["The indices and the reflectance, at normal incidence, hold well below the gap and above the vibrations, and the polarisability is by Clausius and Mossotti's relation. A single permittivity is a mean over directions, and the single index and the reflectance follow from the mean electronic permittivity. The principal indices are listed lowest first, and the birefringence is their spread.", "Tensors have x along a and y in the plane of a and b, and a Born tensor is that of the atom at its site's listed position, with a row for each direction of the field. An element's sites are numbered in the structure's order.", "The listed frequencies are harmonic, at Γ and transverse, with each degenerate set given once. Stability away from Γ wasn't calculated.", "The values leave out spin–orbit coupling.", "The remaining notes are on the crystal's structure and ground state.", "The gap in r²SCAN is typically 20 to 30% too narrow, by our tests."], "caution": "The crystal's structure or ground state is in some doubt; see the notes after the results.", "structure": {"cell": {"a": 5.891, "b": 8.334, "c": 17.685}, "sites": [["Ba", "4g", 0, 0.234, 0], ["Ba", "8l", 0, 0.2586, 0.3383], ["In", "2b", 0, 0.5, 0.5], ["In", "2c", 0.5, 0.5, 0], ["In", "4i", 0, 0, 0.1701], ["W", "4j", 0.5, 0, 0.3332], ["O", "4h", 0, 0.2424, 0.5], ["O", "8l", 0, 0.2694, 0.1714], ["O", "8m", 0.2495, 0, 0.0872], ["O", "8m", 0.2636, 0, 0.2563], ["O", "8m", 0.2713, 0, 0.4095]], "relaxed_in": "r²SCAN", "starting_structure": "a calculated one from the Materials Project"}, "values": {"static_permittivity": 30.6, "electronic_permittivity": 4.48, "ionic_permittivity": 26.1, "refractive_index": 2.12, "principal_refractive_indices": [2.114, 2.115, 2.118], "birefringence": 0.005, "reflectance_below_the_gap": 0.128, "electronic_polarisability_Å3_per_formula_unit": 27.8, "static_permittivity_tensor": [[32.5, 0, 0], [0, 30.4, 0], [0, 0, 28.9]], "electronic_permittivity_tensor": [[4.47, 0, 0], [0, 4.49, 0], [0, 0, 4.47]], "born_charges_e": [{"site": "Ba1", "mean": 2.78, "tensor": [[2.64, 0, 0], [0, 2.76, 0], [0, 0, 2.94]]}, {"site": "Ba2", "mean": 2.76, "tensor": [[2.81, 0, 0], [0, 2.78, -0.07], [0, -0.05, 2.68]]}, {"site": "In1", "mean": 3.39, "tensor": [[3.23, 0, 0], [0, 3.4, 0], [0, 0, 3.55]]}, {"site": "In2", "mean": 4.0, "tensor": [[4.24, 0, 0], [0, 3.44, 0], [0, 0, 4.31]]}, {"site": "In3", "mean": 4.03, "tensor": [[3.99, 0, 0], [0, 4.24, 0], [0, 0, 3.88]]}, {"site": "W", "mean": 7.47, "tensor": [[7.56, 0, 0], [0, 7.48, 0], [0, 0, 7.36]]}, {"site": "O1", "mean": -2.4, "tensor": [[-2.14, 0, 0], [0, -2.76, 0], [0, 0, -2.3]]}, {"site": "O2", "mean": -2.7, "tensor": [[-1.79, 0, 0], [0, -4.59, 0.07], [0, 0.09, -1.73]]}, {"site": "O3", "mean": -2.44, "tensor": [[-2.52, 0, 0.26], [0, -2.23, 0], [0.29, 0, -2.58]]}, {"site": "O4", "mean": -2.71, "tensor": [[-3.22, 0, -1.38], [0, -1.79, 0], [-1.34, 0, -3.12]]}, {"site": "O5", "mean": -2.69, "tensor": [[-3.17, 0, 1.46], [0, -1.73, 0], [1.48, 0, -3.16]]}], "infrared_active_frequencies_cm-1": [77, 82, 88, 95, 97, 106, 108, 110, 115, 126, 133, 158, 164, 169, 175, 176, 182, 208, 211, 224, 230, 245, 248, 252, 254, 278, 298, 335, 347, 421, 428, 534, 575, 584, 596, 606, 613, 668, 725, 822], "permittivity_that_each_adds": [0.07, 1.04, 0.0, 0.04, 0.82, 1.99, 2.32, 2.91, 0.12, 1.55, 1.43, 0.84, 0.58, 0.63, 0.24, 1.88, 1.03, 1.69, 1.46, 0.33, 0.0, 0.07, 0.16, 0.96, 1.5, 0.2, 0.7, 0.14, 0.12, 0.0, 0.0, 0.06, 0.35, 0.3, 0.36, 0.14, 0.01, 0.07, 0.0, 0.0], "other_optical_frequencies_cm-1": [34, 40, 44, 77, 80, 82, 85, 92, 92, 104, 106, 106, 110, 111, 118, 143, 144, 162, 164, 165, 187, 189, 207, 217, 241, 242, 253, 266, 275, 285, 310, 329, 385, 391, 391, 410, 419, 419, 493, 537, 554, 557, 573, 593, 715, 732, 833], "highest_polar_longitudinal_frequency_cm-1": 823}, "ground_state": {"method": "r²SCAN", "program": "dft", "energy_above_hull_meV_per_atom": 0, "magnetic_order": "none"}, "notes_on_the_results": {"notes": ["Of the 26.1 that the ions add to the mean permittivity, 2.91 comes from the vibration at 110 cm⁻¹ (kinetic energy 57% Ba, 18% W and 17% O) and 2.32 from that at 108 cm⁻¹ (54% Ba, 21% W and 15% O). The lowest vibration that adds 0.1 or more is at 82 cm⁻¹ (80% Ba), and adds 1.04. The polar vibrations' mean frequency, weighted by what each adds and taken over inverse squares, is 138 cm⁻¹.", "The lowest optical vibration's kinetic energy is 99% O, and the highest one's 100% O.", "The structure's symmetry forbids piezoelectricity.", "The remaining notes are on the crystal's structure and ground state.", "Learned potentials relaxed some other structures of this formula and put them higher, and DFT didn't calculate them, so one may still be lower."]}, "run_times": {"this_property": ["r²SCAN DFPT Γ-point phonons, permittivity and Born charges with their ground state (30 atoms, 48 k-points, further k-points of its own for the field's response): 2.9 min on 16 vCPUs (Intel Xeon)."]}}